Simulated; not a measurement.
{"formula": "Cu2MnTi3Se8", "space_group": "R-3m", "property": "plasma frequency and Fermi velocity", "method": {"name": "r²SCAN", "program": "The DFT code and BoltzTraP2 26.3.1", "known_error": "In our tests on 28 metals, its plasma frequencies missed the measured ones by 13% in the median and were mostly too high, most of all in the magnets Fe and FeSn, at 1.7 and 2.6 times the measured."}, "notes": ["BoltzTraP2 interpolated the bands from 580 irreducible k-points. The sums over the Fermi surface are at 300 K, without spin–orbit coupling. The plasma frequency is Drude's, unscreened. All electrons are taken to have one mean free path λ, which isn't calculated. Correlations that make electrons heavier are left out.", "These are the figures of the magnetic order that is given, and can change much with that order.", "The remaining notes are on the crystal's structure and ground state.", "Without a U, r²SCAN can turn an insulating sulfide or selenide with moments into a metal, as r²SCAN did GaV₄S₈ in our tests, though most such metals had no gap in HSE06 either.", "r²SCAN can give a metal moments that are too large, or that the real one lacks, and can choose the wrong order."], "values": {"plasma_frequency_eV": 1.68, "rms_fermi_velocity_1e5_m_per_s": 2.88, "resistivity_times_mean_free_path_1e-16_ohm_m2": 52.8, "lowest_plasma_frequency_eV": 1.6, "highest_plasma_frequency_eV": 1.84, "resistivity_times_mean_free_path_along_best_axis_1e-16_ohm_m2": 46.2, "resistivity_times_mean_free_path_along_worst_axis_1e-16_ohm_m2": 56.9, "spin_polarisation_of_current_percent": 89}, "structure": {"cell": {"a": 7.384, "c": 18.583}, "sites": [["Cu", "6c", 0, 0, 0.3753], ["Mn", "3a", 0, 0, 0], ["Ti", "9d", 0.5, 0, 0.5], ["Se", "6c", 0, 0, 0.2462], ["Se", "18h", 0.1599, 0.8401, 0.0867]], "relaxed_in": "r²SCAN", "starting_structure": "a calculated one, made by putting other elements into a structure from the Materials Project or the Crystallography Open Database and relaxing it with the learned potential PET-OMat"}, "ground_state": {"method": "r²SCAN", "program": "dft", "energy_above_hull_meV_per_atom": 10, "magnetic_order": "ferromagnetic"}, "notes_on_the_results": {"notes": ["The plasma frequency is 1.60 eV in the ab plane and 1.84 along c, with a root mean square of 1.68.", "The resistivity times λ is 56.9 × 10⁻¹⁶ Ω m² in the ab plane and 46.2 along c, with a harmonic mean of 52.8.", "The mean plasma frequency is 1.63 eV for the majority spin and 0.40 eV for the minority spin, which add in squares. In these sums the two spins have 0.26 and 0.02 states per eV and atom, with root-mean-square velocities of 2.88 and 2.83 × 10⁵ m/s. With one relaxation time, the current's spin polarisation is 89%, in favour of the majority spin."]}, "run_times": {"this_property": ["r²SCAN single point with band energies, 8 runs (14 atoms, 7×7×7 k-mesh, spin-polarised): from 21 s (bands at 40 k-points) to 63 s (bands at 320 k-points) on 16 vCPUs, summing to 5.5 min.", "BoltzTraP2, band interpolation and Boltzmann transport, 4 runs (14 atoms): from 4 s (12 bands, 40 irreducible k-points) to 6 s (13 bands, 580 irreducible k-points) on 4 vCPUs (AMD EPYC), summing to 19 s.", "Together these used 90 vCPU-minutes."]}}